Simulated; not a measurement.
{"formula": "LaTaN2", "space_group": "Pnma", "property": "relaxed structure and formation energy", "method": {"name": "r²SCAN", "program": "dft", "known_error": "On compounds other than oxides and halides in our tests, it missed measured formation enthalpies by 0.06 eV per atom and volumes by 1.6% on average. Its competing phases and elements may have used any of our builds. Put on one zero, their energies agreed within 0.13 meV per atom in nine of ten, but about one magnetic run in fifty ended in another state."}, "notes": ["A learned potential took the relaxation's first steps, and DFT finished it. No distortion of lower symmetry was looked for, except any that an order of spins or orbitals brings, so the crystal may be unstable against one.", "The values with spin–orbit coupling rest on a further run, with no atom moved. All the others leave it out.", "The hull is built from a list of measured and predicted phases of these elements, in the same method. Most of those were relaxed by a learned potential and then loosely by DFT, which in a few left the potential's cell as it was.", "In our tests the cohesive energies of 22 transition metals missed by 0.4 eV per atom on average, and a compound carries its elements' errors in proportion.", "The states at the Fermi level are averaged over about 0.1 eV.", "A label such as N1 counts that element's sites, in the structure's order.", "The formation energy is relative to double hcp La, bcc Ta and N₂ molecules.", "Our list of phases has no other structure of this formula, so none was compared."], "structure": {"cell": {"a": 5.915, "b": 3.416, "c": 11.077}, "sites": [["La", "4c", 0.0785, 0.25, 0.1346], ["Ta", "4c", 0.4254, 0.25, 0.8873], ["N", "4c", 0.1691, 0.25, 0.7532], ["N", "4c", 0.2072, 0.25, 0.4834]], "relaxed_in": "r²SCAN", "before_relaxation": {"source": "a calculated one from the Alexandria database", "space_group": "Pnma", "cell": {"a": 5.922, "b": 3.429, "c": 11.118}, "sites": [["La", "4c", 0.0787, 0.25, 0.1353], ["Ta", "4c", 0.4234, 0.25, 0.8885], ["N", "4c", 0.1674, 0.25, 0.7526], ["N", "4c", 0.2104, 0.25, 0.4834]]}}, "values": {"formation_energy_eV_per_atom": -1.461, "energy_above_hull_meV_per_atom": 54, "cohesive_energy_eV_per_atom": 6.83, "band_gap_eV": 0.0, "states_at_fermi_level_per_eV_per_atom": 0.28, "unenhanced_sommerfeld_coefficient_mJ_per_K2_per_mol_of_atoms": 0.66, "density_g_per_cm3": 10.32, "volume_Å3_per_atom": 13.99, "magnetic_order": "none", "formation_energy_with_spin_orbit_eV_per_atom": -1.458, "band_gap_with_spin_orbit_eV": 0.0, "states_at_fermi_level_with_spin_orbit_per_eV_per_atom": 0.27, "dimensions_of_bonding": 3, "is_polar": false, "nearest_neighbours_Å": {"Ta–N": 2.12, "La–N": 2.56}, "neighbours": {"La": "7 N at 2.56 to 2.71 Å, 7 Ta at 3.28 to 3.44 Å and 6 La (2 at 3.42, 2 at 3.56 and 2 at 3.91 Å)", "Ta": "5 N (2 at 2.12, 2 at 2.16 and 1 at 2.20 Å), 4 Ta (2 at 3.15 and 2 at 3.42 Å) and 7 La at 3.28 to 3.44 Å [TaN₅ trigonal bipyramid]", "N1": "2 Ta at 2.12 Å (177° apart) and 4 La (2 at 2.57 and 2 at 2.62 Å)", "N2": "3 Ta (2 at 2.16 and 1 at 2.20 Å) and 3 La (1 at 2.56 and 2 at 2.71 Å)"}, "lowest_mixture_of_other_formulas": [{"formula": "La3Ta2N6", "space_group": "I4/mmm", "share_of_atoms": 0.733, "formation_energy_eV_per_atom": -1.643, "structure_is_from": "the Materials Project"}, {"formula": "Ta2N", "space_group": "P-31m", "share_of_atoms": 0.175, "formation_energy_eV_per_atom": -1.035, "structure_is_from": "the Materials Project"}, {"formula": "La6N5", "space_group": "C2/m", "share_of_atoms": 0.092, "formation_energy_eV_per_atom": -1.408, "structure_is_from": "Alexandria"}], "energy_above_that_mixture_meV_per_atom": 54}, "notes_on_the_results": {"notes": ["Through its 7 N, La shares faces with 2 La, edges with 4 La and 7 Ta, and corners with 4 La and 3 Ta. Through its 5 N, Ta shares edges with 7 La and 2 Ta, and corners with 3 La and 4 Ta (Ta–N–Ta 104 to 177°).", "The relaxed crystal is itself among the listed phases, one from Alexandria.", "No lower state came from starting with parallel spins.", "Its electrons could fill whole bands, but these overlap the next by at least 0.71 eV."]}, "run_times": {"relaxation_and_ground_state": ["The learned potential PET-MAD, first guess at the structure, which DFT may not use (16 atoms): 25 s on 4 vCPUs (AMD EPYC).", "r²SCAN single point, 2 runs (16 atoms): 15 s (150 k-points, light settings) and 21 s (48 k-points, spin-polarised) on 4 vCPUs (AMD EPYC).", "r²SCAN single point, 3 runs (16 atoms): from 10 s (150 k-points, spin-polarised, light settings) to 13 s (396 k-points) on 16 vCPUs (AMD EPYC), summing to 33 s.", "r²SCAN relaxation, 2 runs (16 atoms): 15 s (180 k-points, 8 steps) and 27 s (396 k-points, 6 steps) on 16 vCPUs (AMD EPYC).", "r²SCAN single point with band energies, 4 runs (16 atoms, 210 k-points): from 10 s (bands at 35 k-points) to 27 s (bands at 592 k-points) on 16 vCPUs (AMD EPYC), summing to 64 s.", "r²SCAN single point with density of states (16 atoms, 135 k-points, 1,080-point k-mesh for the density of states): 14 s on 16 vCPUs (AMD EPYC).", "r²SCAN+SOC single point with density of states (16 atoms, 135 k-points, 1,080-point k-mesh for the density of states): 64 s on 16 vCPUs (AMD EPYC).", "Together these used 62 vCPU-minutes."]}}